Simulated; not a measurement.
{"subject": "A step of wet etching: the Si–O bond of SiH₃–OSiH₃, attacked in water by H₃PO₄, with 3 further water molecules", "context": "The cluster is a free molecule that stands for one site of hydrogen silsesquioxane, with no lattice to hold it. The etchant is met in hot phosphoric acid. Clusters and etchants are crossed systematically, so this needn't be a workable etch, and one step's rate isn't a film's etch rate.", "cluster_smiles": "[SiH3][O:2][SiH3:1]", "etchant_smiles": "[OH:3]P(O)(O)=O", "numbered_atoms": "1 is the centre, 2 leaves it, and 3 or an atom like it attacks. Protons on N, O, S and halogens are free to move, so the names are of the starting forms.", "total_charge": 0, "method": {"search": "A learned potential (OrbMol-v2), with a correction for the solvent that we fitted to DFT, searched at random for the complexes, intermediates and saddles, with protons passing directly or by way of the other molecules. It kept only paths on which the named etchant breaks the named bond, though a water may bind the centre too, and which leave the cluster's other bonds whole. So an attack by another of the molecules, on another bond or on a capping group may be faster. Most of that search ran on a quicker network that we taught to copy the potential, which then refined the lowest. All structures are closed shells, so no path by way of radicals, or of the solid's own electrons and holes, was searched.", "structures_and_vibrations": "B3LYP-D4 in PySCF, in a C-PCM continuum of water with SMD's radii (but at least 2 Å for metals), then converged the lowest candidates, followed each saddle downhill to both its ends by relaxations in short steps, and gave the vibrations, by differences of its forces. Its basis is def2-SVP on H to F, and def2-TZVP on heavier atoms without the main groups' f functions, with diffuse functions on N, chalcogens and halogens. Every structure, vibration and energy here is from DFT or beyond. ", "energies": "Final energies are single points by PySCF, in the def2-TZVPD basis with density fitting, in SMD's continuum of water at 25 °C, with SMD18's radii for Br and I and at least 2 Å for each metal. Elements past Kr have def2's scalar-relativistic core potentials, and there is no other relativity, no spin–orbit coupling and no counterpoise correction. The second continuum is C-PCM, with 1.2 times the van der Waals radii (1.32 Å for H, and at least 2.4 Å for metals) and no surface tensions. The values in a vacuum are on the same structures. There most ions with two or more negative charges don't bind their last electrons, which only the basis holds in. CCSD(T) is a composite estimate of its basis limit in a vacuum, with ωB97M-V's solvation energy added: Hartree–Fock in quadruple zeta, MP2's correlation extrapolated from triple and quadruple zeta (both by PySCF), and Psi4's DLPNO-CCSD(T) less its local MP2 in triple zeta, with its normal cut-offs, but for a tight one on pairs and looser ones on triples. The bases are jun-cc-pV(n+d)Z for H, B to F and Al to Cl, cc-pwCVnZ for the d block, and aug-cc-pwCVnZ less its highest diffuse shell for the heavier p block, with core potentials from Cu on. The d block's outer cores and the heavier p block's d shells are correlated, and other cores are frozen. On 14 small reactions of ours, the local approximation was 0.014 eV (0.6% of their mean size) from canonical CCSD(T) on average, and at most 0.04 eV (3%), and bound every complex a little too weakly.", "charges_and_bond_orders": "Charges, Wiberg's bond orders (both in intrinsic atomic orbitals) and frontier levels are ωB97M-V's in SMD. Atoms are numbered by their lines in that point's own structure, and angles are in degrees.", "free_energies": "A free energy adds to each method's energy the zero-point and thermal terms of a rigid rotor and harmonic oscillator, with Grimme's free-rotor entropy for soft modes, at 1 mol/L. Each state is the lowest arrangement that was found for it, with no symmetry number or entropy of conformers, so values are for one bond. Changes of conformer and of hydrogen bonds, the moves of protons away from an intermediate's centre or within the reactants' and products' complexes, and a metal's uptake of water are all taken to be fast.", "barriers_and_rates": "The barrier is the largest rise in free energy along the path, from the separate reactants, their complex, or any intermediate that is reached before that rise's top. B3LYP-D4, with estimated thermal terms, judges which minima off the path are so reached. But where such a minimum seemed deep enough to raise the barrier, and its way in lay within about 30 kJ/mol of that top, ωB97M-V at 25 °C settles it for all methods. Every method's barrier is along the path that is lowest by ωB97M-V, which needn't be its own lowest. Rates are Eyring's, with no tunnelling or recrossing. The continuum is that of pure water at 25 °C at every temperature, which is a rough stand-in for a hot or concentrated bath, and its own entropy is counted in the energy. Bringing molecules together costs a gas's entropy here, so a barrier from the separate reactants probably grows too fast with temperature, by roughly 15 kJ/mol in 100 K, and these rates give no reliable activation energy."}, "known_errors": "These calculations missed their check against measurements, in every method. On 31 measured rates of molecules in water, ωB97M-V's barriers are 13 kJ/mol (17%) off on average, which is over a hundredfold in rate. It orders 49 of 53 clearly different pairs of molecules' rates rightly, but its differences are about as far off as the measured ones are large. Against 19 etch rates of Si, Ge and their compounds, each taken as one site's barrier, it's 27 kJ/mol (30%) off, and orders only 16 of 21 clear pairs rightly, so it doesn't predict selectivities. Its 22 activation energies are 30 kJ/mol (51%) too low on average. No molecule tested an oxidation, fluoride's attack on Si, or any bond of Si or Ge but Si–O, and nothing tested HfO₂, ZrO₂, a low-k film or any III–V compound but AlN. For Si–O bonds, ωB97M-V's barriers are 13 kJ/mol (19%) too high on average for four methylsiloxanes with H₃O⁺ and OH⁻, but 30 (30%) too low against six etch rates of silica. In our own tests, three new searches in place of the one, with an earlier and less thorough way of following them up, moved 102 barriers by 4 kJ/mol (6%) on average, 13 of them by over 10, and by at most 26. Converging and vibrating the structures again in a triple-zeta basis on every atom moved 21 smaller cases' barriers by 1.2 kJ/mol (1.4%) on average, and by at most 4. The forces leave out the grid's response. Adding it, on a finer grid, moved 34 structures' free energies by 0.3 kJ/mol on average (0.4% of a typical barrier), and by at most 3.", "separate_reactants": {"about": "The zero of every level is the cluster alone at 1 mol/L, and the etchant together with its waters at 1 mol/L, each in the continuum.", "cluster": {"centre": "Si3", "centre's_charge": 1.05, "centre's_neighbours": [{"atoms": "Si3–O2", "group": "O(Si), which leaves", "length_ang": 1.645, "bond_order": 0.73, "charge": -1.02, "hydrogen_bonds_accepted": 0}, {"atoms": "Si3–H7", "group": "H", "length_ang": 1.48, "bond_order": 0.92, "charge": -0.17, "angle_from_the_leaving_atom": 108}, {"atoms": "Si3–H8", "group": "H", "length_ang": 1.483, "bond_order": 0.91, "charge": -0.18, "angle_from_the_leaving_atom": 110}, {"atoms": "Si3–H9", "group": "H", "length_ang": 1.483, "bond_order": 0.91, "charge": -0.18, "angle_from_the_leaving_atom": 110}], "highest_filled_eV": -10.886, "lowest_empty_eV": 0.977, "imaginary_modes_counted_as_real_per_cm": ["21i"]}, "etchant_with_its_waters": {"molecules": "H₃PO₄ + 3 H₂O", "highest_filled_eV": -11.023, "imaginary_modes_counted_as_real_per_cm": ["14i"]}}, "mechanism": "direct: no adduct of the new group was found to lie on the path", "lowest_path_found": [{"point": "the reactants' complex", "molecules": "H₃PO₄ + Si₂H₆O + 3 H₂O", "free_energy_at_25_C_kJ_per_mol": {"ωB97M-V": 32.7, "PBE0-D3(BJ)": 30.0, "r²SCAN-D4": 30.8, "LC-ωPBE-D3(BJ)": 31.8, "ωB97M-V in C-PCM": 37.3}, "energy_without_thermal_terms_by_ωB97M-V_kJ_per_mol": -25.5, "centre": "Si3", "centre's_charge": 1.02, "centre's_neighbours": [{"atoms": "Si3–O2", "group": "O(Si), which leaves", "length_ang": 1.663, "bond_order": 0.7, "charge": -1.0, "hydrogen_bonds_accepted": 1}, {"atoms": "Si3–H15", "group": "H", "length_ang": 1.48, "bond_order": 0.92, "charge": -0.17, "angle_from_the_leaving_atom": 110}, {"atoms": "Si3–H16", "group": "H", "length_ang": 1.477, "bond_order": 0.93, "charge": -0.16, "angle_from_the_leaving_atom": 107}, {"atoms": "Si3–H17", "group": "H", "length_ang": 1.483, "bond_order": 0.91, "charge": -0.17, "angle_from_the_leaving_atom": 109}], "imaginary_modes_counted_as_real_per_cm": ["10i"]}, {"point": "saddle 1", "what": "Between the two ends of its descents, Si3–O8 forms, Si3–O2 breaks, H22 moves from O7 to O9, H25 moves from O9 to O11 and H26 moves from O11 to O2.", "unstable_mode_per_cm": "593i", "that_mode_mostly_changes": ["O11–H25", "O9–H25"], "free_energy_at_25_C_kJ_per_mol": {"ωB97M-V": 62.3, "PBE0-D3(BJ)": 55.7, "r²SCAN-D4": 52.3, "LC-ωPBE-D3(BJ)": 59.1, "ωB97M-V in C-PCM": 68.7}, "energy_without_thermal_terms_by_ωB97M-V_kJ_per_mol": 8.9, "centre": "Si3", "centre's_charge": 0.98, "centre's_neighbours": [{"atoms": "Si3–O2", "group": "O(Si), which leaves", "length_ang": 1.797, "bond_order": 0.5, "charge": -1.01, "hydrogen_bonds_accepted": 1}, {"atoms": "Si3–O8", "group": "O(P)", "length_ang": 2.023, "bond_order": 0.35, "charge": -1.01, "hydrogen_bonds_accepted": 0, "angle_from_the_leaving_atom": 175}, {"atoms": "Si3–H15", "group": "H", "length_ang": 1.478, "bond_order": 0.9, "charge": -0.2, "angle_from_the_leaving_atom": 91}, {"atoms": "Si3–H16", "group": "H", "length_ang": 1.479, "bond_order": 0.9, "charge": -0.2, "angle_from_the_leaving_atom": 94}, {"atoms": "Si3–H17", "group": "H", "length_ang": 1.479, "bond_order": 0.91, "charge": -0.18, "angle_from_the_leaving_atom": 98}], "other_changing_bonds": [{"atoms": "O7–H22", "length_ang": 1.527, "bond_order": 0.19}, {"atoms": "O9–H22", "length_ang": 1.03, "bond_order": 0.64}, {"atoms": "O9–H25", "length_ang": 1.196, "bond_order": 0.43}, {"atoms": "O11–H25", "length_ang": 1.227, "bond_order": 0.4}]}, {"point": "the products' complex", "molecules": "SiH₅PO₄ + SiH₄O + 3 H₂O", "free_energy_at_25_C_kJ_per_mol": {"ωB97M-V": 27.0, "PBE0-D3(BJ)": 18.7, "r²SCAN-D4": 19.9, "LC-ωPBE-D3(BJ)": 24.2, "ωB97M-V in C-PCM": 23.6}, "energy_without_thermal_terms_by_ωB97M-V_kJ_per_mol": -29.1, "centre": "Si3", "centre's_charge": 1.02, "centre's_neighbours": [{"atoms": "Si3–O2", "group": "OH(Si), which leaves", "length_ang": 4.057, "bond_order": 0, "charge": -0.9, "hydrogen_bonds_accepted": 1}, {"atoms": "Si3–O8", "group": "O(P)", "length_ang": 1.679, "bond_order": 0.67, "charge": -0.97, "hydrogen_bonds_accepted": 0}, {"atoms": "Si3–H15", "group": "H", "length_ang": 1.476, "bond_order": 0.94, "charge": -0.15}, {"atoms": "Si3–H16", "group": "H", "length_ang": 1.478, "bond_order": 0.92, "charge": -0.17}, {"atoms": "Si3–H17", "group": "H", "length_ang": 1.477, "bond_order": 0.93, "charge": -0.17}]}], "barrier": {"at_25_C_kJ_per_mol": {"ωB97M-V": 62.3, "PBE0-D3(BJ)": 55.7, "r²SCAN-D4": 52.3, "LC-ωPBE-D3(BJ)": 59.1, "ωB97M-V in C-PCM": 68.7}, "range_over_the_methods_kJ_per_mol": 16.4, "that_range_as_percent_of_ωB97M-V's_barrier": 26, "by_ωB97M-V_it_runs": "from the separate reactants to saddle 1", "its_parts_by_ωB97M-V_kJ_per_mol": {"energy_in_a_vacuum": -20.3, "the_continuum": 29.2, "zero_point_energy": 0.1, "thermal_enthalpy": -3.1, "minus_T_times_entropy": 56.4}, "the_same_rise_by_the_structures'_B3LYP-D4_kJ_per_mol": 69.6}, "rates": [{"celsius": 25, "barrier_by_ωB97M-V_kJ_per_mol": 62.3, "log10_of_the_rate_per_second_with_1_mol_per_L_of_etchant": {"ωB97M-V": 1.9, "PBE0-D3(BJ)": 3.0, "r²SCAN-D4": 3.6, "LC-ωPBE-D3(BJ)": 2.4, "ωB97M-V in C-PCM": 0.8}, "log10_of_the_dilute_rate_constant_from_the_separate_reactants_by_ωB97M-V_L_per_mol_s": 1.9}, {"celsius": 80, "barrier_by_ωB97M-V_kJ_per_mol": 72.7, "log10_of_the_rate_per_second_with_1_mol_per_L_of_etchant": {"ωB97M-V": 2.1, "PBE0-D3(BJ)": 3.1, "r²SCAN-D4": 3.6, "LC-ωPBE-D3(BJ)": 2.6, "ωB97M-V in C-PCM": 1.2}}, {"celsius": 160, "barrier_by_ωB97M-V_kJ_per_mol": 87.6, "log10_of_the_rate_per_second_with_1_mol_per_L_of_etchant": {"ωB97M-V": 2.4, "PBE0-D3(BJ)": 3.2, "r²SCAN-D4": 3.6, "LC-ωPBE-D3(BJ)": 2.8, "ωB97M-V in C-PCM": 1.6}}], "net_reaction": {"about": "That bond's reaction with the neutral reagent, between separate molecules in the continuum with no explicit water, each at 1 mol/L but for water, which is pure. Against eight measured equilibria, ωB97M-V's net reactions are 28 kJ/mol (109%) too favourable for the four in which HF replaces a borate's OH, and 6 (47%) off on average for the rest.", "smiles": "O=P(O)(O)O + [SiH3]O[SiH3] >> O=P(O)(O)O[SiH3] + O[SiH3]", "free_energy_at_25_C_kJ_per_mol": {"ωB97M-V": 8.7, "PBE0-D3(BJ)": 8.9, "r²SCAN-D4": 10.3, "LC-ωPBE-D3(BJ)": 8.0, "CCSD(T)": 8.5, "ωB97M-V in C-PCM": 10.6}, "energy_without_thermal_terms_by_ωB97M-V_kJ_per_mol": 6.1}, "other_saddles_or_held_points": {"about": "These are the structures' own B3LYP-D4 energies, with no thermal terms, above the reactants' complex. None is on the paths above.", "list": [{"between": ["an adduct", "an adduct"], "is_a_saddle": true, "energy_kJ_per_mol": 48.0, "changing_bonds_ang": ["O–Si 1.90", "O–H 1.27", "O–H 1.16"]}]}, "starts_in_the_search": 11000, "series": ["Si–OSiH₃, with OH or H on the centre, in which what changes is the number of H groups on the centre", "Si–OSiH₃, with OSiH₃ or H on the centre, in which what changes is the number of H groups on the centre", "SiH₃–OSiH₃ with each etchant"], "structures_ang": {"the separate cluster": ["Si -0.188 1.116 -1.108", "O 0.311 0.288 0.223", "Si 0.234 -1.075 1.139", "H 0.603 0.690 -2.288", "H -1.626 0.852 -1.357", "H 0.024 2.560 -0.858", "H 0.713 -0.742 2.499", "H -1.166 -1.562 1.203", "H 1.095 -2.128 0.547"], "the reactants' complex": ["Si 0.661 -2.663 0.848", "O -0.275 -1.800 -0.222", "Si -1.885 -1.501 -0.510", "O -0.612 1.383 0.826", "P 0.531 2.432 0.551", "O 1.820 1.617 0.136", "O 0.013 3.219 -0.704", "O 0.846 3.337 1.677", "O -0.358 1.771 -2.821", "O -0.356 -0.133 2.934", "O 1.327 -0.134 -1.780", "H 1.697 -1.761 1.395", "H -0.193 -3.207 1.929", "H 1.304 -3.773 0.108", "H -2.557 -1.096 0.744", "H -1.960 -0.429 -1.523", "H -2.518 -2.737 -1.031", "H -0.486 0.803 1.645", "H 1.691 0.939 -0.596", "H -0.173 2.667 -1.542", "H 0.229 1.011 -2.592", "H -1.253 1.398 -2.839", "H -0.888 0.217 3.668", "H 0.554 -0.140 3.270", "H 2.048 -0.593 -2.239", "H 0.794 -0.827 -1.333"], "saddle 1": ["Si -0.276 -3.907 -0.670", "O -0.068 -2.320 -0.308", "Si -1.070 -0.853 -0.572", "O -2.223 3.350 -1.338", "P -1.374 2.226 -0.585", "O -1.562 2.725 0.899", "O 0.075 2.249 -0.992", "O -2.072 0.888 -0.809", "O 2.015 1.191 0.290", "O 0.455 2.221 2.492", "O 2.253 -1.220 0.237", "H 0.951 -4.645 -0.279", "H -1.439 -4.470 0.065", "H -0.513 -4.103 -2.126", "H -0.548 -0.240 0.667", "H -0.471 -0.560 -1.891", "H -2.394 -1.512 -0.547", "H -2.447 3.130 -2.258", "H -0.793 2.517 1.524", "H 2.548 -1.507 1.117", "H 2.841 1.609 -0.007", "H 1.243 1.585 -0.267", "H 0.238 1.540 3.148", "H 1.130 1.813 1.914", "H 2.118 0.000 0.247", "H 1.385 -1.708 0.049"], "the products' complex": ["Si -1.046 -1.090 -3.067", "O -1.326 -1.482 -1.482", "Si 2.293 -0.048 -0.340", "O -0.903 0.241 0.500", "P -0.003 -0.196 1.614", "O -0.080 0.668 2.900", "O -0.274 -1.636 2.139", "O 1.503 -0.155 1.137", "O -0.412 -3.369 0.261", "O 0.076 3.168 2.477", "O -0.827 2.937 -0.067", "H -2.074 -0.142 -3.569", "H -1.118 -2.358 -3.827", "H 0.293 -0.471 -3.238", "H 3.715 0.156 -0.004", "H 2.094 -1.313 -1.078", "H 1.748 1.095 -1.100", "H -1.219 -0.783 -0.780", "H 0.009 1.693 2.758", "H -0.314 -2.365 1.409", "H -0.710 -2.804 -0.494", "H 0.470 -3.689 0.012", "H 0.994 3.484 2.469", "H -0.235 3.222 1.533", "H -1.726 3.275 -0.199", "H -0.928 1.962 0.036"]}, "run_times": ["search by a learned potential (OrbMol-v2) plus a model of solvation (26 atoms): 839 s on 32 vCPUs (AMD EPYC).", "convergence of saddles, with the descents to their ends, by B3LYP-D4 in C-PCM water, in PySCF, 5 runs (26 atoms): 197 to 2,263 s each on 8 vCPUs (AMD EPYC, Intel Xeon).", "relaxation of the lowest candidates by B3LYP-D4 in C-PCM water, in PySCF, 2 runs (26 atoms): 400 to 433 s each on 8 vCPUs (AMD EPYC).", "vibrations by B3LYP-D4 in C-PCM water, in PySCF, 4 runs (17 to 26 atoms): 212 to 1,084 s each on 16 vCPUs (AMD EPYC, Intel Xeon).", "search by a learned potential (OrbMol-v2) plus a model of solvation, 3 runs (6 to 9 atoms): 18 to 188 s each on 4 vCPUs (AMD EPYC, Intel Xeon).", "relaxation of the lowest candidates by B3LYP-D4 in C-PCM water, in PySCF, 5 runs (6 to 17 atoms): 17 to 276 s each on 4 vCPUs (AMD EPYC).", "vibrations by B3LYP-D4 in C-PCM water, in PySCF, 4 runs (6 to 11 atoms): 21 to 191 s each on 4 vCPUs (AMD EPYC, Intel Xeon).", "search by a learned potential (OrbMol-v2) plus a model of solvation, 2 runs (11 to 17 atoms): 86 to 428 s each on 16 vCPUs (AMD EPYC, Intel Xeon).", "def2-TZVPD single points in PySCF, in four functionals in SMD water, and in ωB97M-V also in C-PCM and a vacuum, 8 runs (6 to 26 atoms): 39 to 893 s each on 4 vCPUs (AMD EPYC, Intel Xeon)."]}